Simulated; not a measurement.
{"formula": "Ba2AgSi3", "space_group": "Fddd", "property": "surface energy and work function", "of": {"face": "(0 1 0)", "termination": "Ag (out of AgSi2), with Si at 0.11 Å, 2 Si (out of AgSi2) at 1.30 Å, 4 Ba at 2.49 Å, AgSi2 at 3.70 Å, Si at 3.84 Å, Si at 4.88 Å, AgSi2 at 5.02 Å and 4 Ba at 6.23 Å beneath it as cut"}, "method": {"name": "r²SCAN on a slab", "program": "dft", "known_error": "In our r²SCAN tests, work functions were 0.2 eV too low on average and up to 0.7 (37 faces of 16 crystals), and five elements' mean surface energies within 21% of measurement; compounds' are untested."}, "notes": ["The surface stress is rough: in our test on one face of a metal, it went from 0.8 to 1.9 N/m with the mesh and the thickness.", "The cut isn't flat, but goes round some atoms.", "The cut breaks 18.7 Ba–Si (3.53 to 3.61 Å), 9.3 Ba–Ag (3.52 Å), 9.3 Ba–Ba (4.31 Å) and 4.7 Ag–Si (2.59 Å) bonds per nm², for the two new faces together.", "The slab is bare and stoichiometric. A learned potential (PET-OMat) chose its cut and starting positions, from which r²SCAN relaxed it. A reconstruction may have been missed, and no other thickness was tried.", "The remaining notes are on the crystal's structure and ground state.", "In an intermetallic compound, boride, carbide or silicide of a transition metal, the gap in r²SCAN can be too wide as well as too narrow."], "caution": "Some of these results are doubtful; see the notes after them.", "values": {"surface_energy_J_per_m2": 0.88, "work_function_eV": 3.9, "tensile_surface_stress_averaged_over_directions_N_per_m": 0.3, "outer_atoms_move_out_from_slab_middle_A": {"Ag": -0.45}}, "structure": {"origin_choice": 2, "cell": {"a": 8.615, "b": 14.934, "c": 19.893}, "sites": [["Ba", "16g", 0.125, 0.125, 0.0006], ["Ba", "16g", 0.125, 0.125, 0.5004], ["Ag", "16f", 0.125, 0.292, 0.125], ["Si", "16f", 0.125, 0.4653, 0.125], ["Si", "32h", 0.114, 0.2953, 0.878]], "relaxed_in": "r²SCAN", "starting_structure": "a measured one from the Crystallography Open Database", "slab": {"atoms": 48, "thickness_A": 14.9, "surface_cell": {"a": 8.61, "b": 10.84, "gamma": 66.6}}}, "ground_state": {"method": "r²SCAN", "program": "dft", "energy_above_hull_meV_per_atom": 0, "magnetic_order": "none"}, "notes_on_the_results": {"notes": ["Those differ slightly, which adds to the error of any difference between the runs, and can by itself fail a check.", "Another cut of this face gives 0.97 J/m².", "The remaining notes are on the crystal's structure and ground state.", "Learned potentials relaxed some other structures of this formula and put them higher, and DFT didn't calculate them, so one may still be lower."]}, "run_times": {"this_property": ["The learned potential PET-OMat, first guess at the structure, which DFT may not use (24 atoms): 10 s on 4 vCPUs (AMD EPYC).", "The learned potential PET-OMat, screening and relaxations of candidate slabs, 4 runs: from 42 s (at most 128 atoms, 1 face) to 5.5 min (at most 128 atoms, 14 faces) on 16 vCPUs (AMD EPYC), summing to 11 min.", "r²SCAN relaxation in a fixed cell, 4 runs (48 atoms, cell with vacuum, 6 steps): from 69 s to 1.7 min (both of those: 25 k-points) on 16 vCPUs (AMD EPYC), summing to 5.4 min.", "r²SCAN single point, 7 runs: from 29 s (24 atoms, 7×7×7 k-mesh) to 1.8 min (48 atoms, 49 k-points, cell with vacuum) on 16 vCPUs (AMD EPYC), summing to 8.3 min.", "r²SCAN single point with band energies (48 atoms, 35 k-points, bands at 14 k-points, cell with vacuum): 84 s on 16 vCPUs (AMD EPYC).", "r²SCAN single point (48 atoms, 49 k-points, cell with vacuum): 3.1 min on 16 vCPUs (AMD EPYC).", "Together these used 7.7 vCPU-hours.", "These runs were for 4 cuts of its faces together."]}}